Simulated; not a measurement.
{"formula": "Hf3ZrN4", "space_group": "P6_3/mmc", "property": "surface energy and work function", "of": {"face": "(1 0 -1 0)", "termination": "Zr (out of Hf2ZrN2), with 2 N (out of Hf2N4) at 0.92 Å, 2 Hf (out of Hf2ZrN2) at 1.84 Å, ZrN2 (out of Hf2ZrN2) at 2.77 Å, Hf2N2 (out of Hf2N4) at 3.69 Å, Hf2N2 (out of Hf2ZrN2) at 4.61 Å and Hf2ZrN2 at 5.53 Å beneath it as cut"}, "method": {"name": "r²SCAN on a slab", "program": "dft", "known_error": "In our r²SCAN tests, work functions were 0.2 eV too low on average and up to 0.7 (37 faces of 16 crystals), and five elements' mean surface energies within 21% of measurement; compounds' are untested."}, "notes": ["The surface stress is rough: in our test on one face of a metal, it went from 0.8 to 1.9 N/m with the mesh and the thickness.", "The cut isn't flat, but goes round some atoms.", "The cut breaks 29.5 Hf–Hf (3.19 to 3.21 Å), 17.7 Hf–N (2.23 to 2.28 Å), 11.8 Hf–Zr (3.26 Å), 5.9 Zr–N (2.34 Å) and 5.9 Zr–Zr (3.19 Å) bonds per nm², for the two new faces together.", "The slab is bare and stoichiometric. A learned potential (PET-OMat) chose its cut and starting positions, from which r²SCAN relaxed it. A reconstruction may have been missed, and no other thickness was tried.", "The values leave out spin–orbit coupling."], "values": {"surface_energy_J_per_m2": 2.06, "work_function_eV": 2.78, "tensile_surface_stress_averaged_over_directions_N_per_m": 2.1, "outer_atoms_move_out_from_slab_middle_A": {"Zr": -0.34}}, "structure": {"cell": {"a": 3.194, "c": 21.244}, "sites": [["Hf", "2a", 0, 0, 0], ["Hf", "4f", "1/3", "2/3", 0.6236], ["Zr", "2c", "1/3", "2/3", 0.25], ["N", "4e", 0, 0, 0.1822], ["N", "4f", "1/3", "2/3", 0.063]], "relaxed_in": "r²SCAN", "starting_structure": "a calculated one from the Alexandria database", "slab": {"atoms": 64, "thickness_A": 11.1, "surface_cell": {"a": 3.19, "b": 21.24, "gamma": 90.0}}}, "ground_state": {"method": "r²SCAN", "program": "dft", "energy_above_hull_meV_per_atom": 30, "magnetic_order": "none"}, "run_times": {"this_property": ["The learned potential PET-OMat, first guess at the structure, which DFT may not use (16 atoms): 7 s on 4 vCPUs (Intel Xeon).", "The learned potential PET-OMat, screening and relaxations of candidate slabs, 4 runs: from 28 s (at most 112 atoms, 1 face) to 94 s (at most 112 atoms, 10 faces) on 16 vCPUs (AMD EPYC), summing to 3.7 min.", "r²SCAN relaxation in a fixed cell, 2 runs (64 atoms, 24 k-points, cell with vacuum, 6 steps): 2.6 to 3.1 min each on 16 vCPUs (AMD EPYC).", "r²SCAN single point, 3 runs: from 1.9 min to 4.7 min (both of those: 16 atoms, 1,224 k-points) on 4 vCPUs, summing to 11 min.", "r²SCAN single point (64 atoms, 51 k-points, cell with vacuum): 5.7 min on 16 vCPUs (Intel Xeon).", "r²SCAN relaxation in a fixed cell (32 atoms, 84 k-points, cell with vacuum, 6 steps): 66 s on 16 vCPUs (Intel Xeon).", "r²SCAN single point, 2 runs (32 atoms): 49 s (170 k-points, cell with vacuum) and 85 s (680 k-points) on 16 vCPUs (Intel Xeon).", "Together these used 5.7 vCPU-hours.", "These runs were for 3 cuts of its faces together."]}}